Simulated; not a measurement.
{"formula": "Ti3SBr6Cl", "space_group": "P3m1", "property": "band gap", "method": {"name": "HSE06, without phonons or spin–orbit coupling", "program": "dft", "known_error": "In our tests on 44 magnetic insulators of 3d metals, HSE06 missed the measured gap, mostly an edge of absorption, by 0.7 eV on average, and was usually too wide."}, "notes": ["Whether the gap is direct is judged in the zone of the magnetic cell, which is twice as large as the crystal's primitive cell and folds its bands.", "HSE06 can hold up moments and open a false gap in a compound that is really a metal, as many with one d electron or a mixed valence are.", "The remaining notes are on the crystal's structure and ground state.", "r²SCAN+U+rVV10 can choose the wrong magnetic order, or give one to a crystal that really has none.", "A U can give moments to a compound with one d electron that really has none, as it does the metal SrVO₃, and VO₂, whose ions really pair."], "caution": "The crystal's structure or ground state is in some doubt; see the notes after the results.", "structure": {"cell": {"a": 7.359, "c": 6.105}, "sites": [["Ti", "3d", 0.1601, 0.8399, 0], ["S", "1a", 0, 0, 0.2105], ["Br", "3d", 0.4974, 0.5026, 0.237], ["Br", "3d", 0.8358, 0.1642, 0.7439], ["Cl", "1b", "1/3", "2/3", 0.7774]], "relaxed_in": "r²SCAN+U+rVV10 (U = 1.4 eV on Ti)", "starting_structure": "a calculated one, made by putting other elements into a structure from the Materials Project or the Crystallography Open Database and relaxing it with the learned potential PET-OMat"}, "values": {"band_gap_eV": 2.31, "gap_type": "indirect, but nearly direct", "least_direct_gap_eV": 2.33, "sizes_of_the_largest_moments_within_atomic_spheres_μB": {"Ti": 0.81}}, "ground_state": {"method": "r²SCAN+U+rVV10", "program": "dft", "energy_above_hull_meV_per_atom": 18, "band_gap_eV": 1.54, "magnetic_order": "antiferromagnetic"}, "notes_on_the_results": {"notes": ["The remaining notes are on the crystal's structure and ground state.", "In its magnetic order, a distortion shifts atoms by up to 0.01 Å, which is averaged out in the structure that is given."]}, "run_times": {"this_property": ["HSE06 single point with band energies (22 atoms, 18 k-points, bands at 7 k-points, spin-polarised): 2.5 min on 32 vCPUs (Intel Xeon)."]}}